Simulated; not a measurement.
{"formula": "Ba2Ag3In4Ga", "space_group": "P-4m2", "property": "orbital make-up of the electronic states", "method": {"name": "r²SCAN, with Löwdin's projections of the states", "program": "our DFT code", "known_error": "In our tests on 61 crystals, our DFT code and VASP agreed within 0.05 eV on a centre and 1 point on a share nine times in ten, but another choice of orbitals often changes a share by 10 to 60% of itself, and typically moves a centre by 0.1 eV, or by 0.3 for an early metal's d and 0.7 for a metal's p."}, "notes": ["Our DFT code projects the states on free atoms' orbitals, made orthogonal by Löwdin's method, and our own script averages over energy, so counts and shares are approximate.", "A shell's centre is the mean energy of the middle 80% of its filled states, over all its element's atoms, and its marks are the means around their 10% and 90% points. Its count includes its share of the bonds, so a formally empty shell has one too.", "Energies are from the Fermi level, and states are counted down to −12 eV, or −17 for Ba 5p, In 5s, In 5p, Ga 4s and Ga 4p. A shell may have gaps between its marks, so its centre is a mean and needn't be a level. Weight in a distant band can pull a mark far out, and the centre too.", "Densities of states are of both spins, and are converged to about 5%, except beside narrow peaks and in dips. Those at the Fermi level are averaged over about 0.1 eV, so beside a steep edge they take in its tail.", "The rest of the states lies in shells that aren't named, such as most elements' outer s, or in no orbital, as between the atoms. Most metals' empty p shells aren't projected on, so their neighbours' counts and shares take in part of that weight.", "The empty d shell of Ba is projected on for the shares, and not for the counts.", "The d shell of Ba is wide enough to take in part of the neighbours' states, so its weight at the Fermi level can be too high.", "These states are calculated without spin–orbit coupling, which would split Ba 5p and In 5p."], "values": {"filled_shells": {"Ba 5p": {"electrons_per_atom": 6.0, "centre_eV": -13.76, "lower_mark_eV": -13.8, "upper_mark_eV": -13.4}, "Ag 4d": {"electrons_per_atom": 9.8, "centre_eV": -4.98, "lower_mark_eV": -5.6, "upper_mark_eV": -4.3}, "In 5s": {"electrons_per_atom": 1.4, "centre_eV": -5.34, "lower_mark_eV": -7.7, "upper_mark_eV": -1.7}, "In 5p": {"electrons_per_atom": 2.4, "centre_eV": -2.24, "lower_mark_eV": -6.5, "upper_mark_eV": -0.3}, "Ga 4s": {"electrons_per_atom": 1.2, "centre_eV": -6.13, "lower_mark_eV": -8.3, "upper_mark_eV": -2.6}, "Ga 4p": {"electrons_per_atom": 2.4, "centre_eV": -2.78, "lower_mark_eV": -7.0, "upper_mark_eV": -0.5}}, "states_at_the_fermi_level_per_eV_per_atom": 0.5, "mean_states_per_eV_per_atom_in_ranges_from_the_fermi_level": {"−1.5 to 0 eV": 0.48, "−0.3 to 0 eV": 0.57, "0 to 0.3 eV": 0.49, "0 to 1.5 eV": 0.38}, "shares_at_the_fermi_level_percent": {"In 5p": 50, "Ba 5d": 26, "Ga 4p": 6, "In 5s": 4, "Ag 4d": 4, "Ga 4s": 1, "the rest": 8}, "states_at_the_fermi_level_per_eV_per_atom_of_its_element": {"Ba 5d": 0.65, "Ag 4d": 0.059, "In 5s": 0.047, "In 5p": 0.63, "Ga 4s": 0.053, "Ga 4p": 0.32}}, "structure": {"cell": {"a": 4.77, "c": 11.76}, "sites": [["Ba", "2g", 0, 0.5, 0.2444], ["Ag", "1a", 0, 0, 0], ["Ag", "2g", 0, 0.5, 0.6343], ["In", "1c", 0.5, 0.5, 0.5], ["In", "1d", 0, 0, 0.5], ["In", "2g", 0, 0.5, 0.8734], ["Ga", "1b", 0.5, 0.5, 0]], "relaxed_in": "r²SCAN", "starting_structure": "a calculated one from the Alexandria database"}, "ground_state": {"method": "r²SCAN", "program": "our DFT code", "energy_above_hull_meV_per_atom": 38, "magnetic_order": "none"}, "notes_on_the_results": {"notes": ["Within 1.5 eV of the Fermi level the density of states, per eV and atom and averaged over about 0.1 eV, is highest (0.64) at −0.45 eV. It stays above half of that from −1.93 to +1.23 eV, which reaches beyond those 1.5 eV. Within 1.5 eV of the Fermi level it is lowest (0.23) at +1.45 eV."]}, "run_times": {"this_property": ["Our DFT code, r²SCAN single point with density of states, 2 runs (10 atoms, 192 k-points, 1,176-point k-mesh for the density of states): 46 to 47 s each on 16 vCPUs (AMD EPYC).", "Of these, the runs added for the analysis of the shells (methods run: r²SCAN) used 12 vCPU-minutes.", "Of these, the runs added for the analysis of the Fermi level (methods run: r²SCAN) used 13 vCPU-minutes.", "A calculation may also rest on runs that weren't added for it."]}}